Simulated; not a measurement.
{"formula": "Zr2CuGa3", "space_group": "Fmmm", "property": "electric field gradients and quadrupole couplings", "method": {"name": "r²SCAN", "program": "dft", "known_error": "In our tests on 74 crystals, 83 quadrupole couplings of various elements lay typically 10% from the measured ones, and within 25% four times in five, though small ones can be far off."}, "notes": ["The gradients are for atoms at rest. Vzz is the tensor's principal value of largest size. A coupling is the size of eQVzz/h, for the isotope's tabulated quadrupole moment Q (Stone, IAEA, INDC(NDS)-0833, 2021). A site's number counts its element's sites in the structure's order."], "caution": "Some of these results are doubtful; see the notes after them.", "structure": {"cell": {"a": 6.569, "b": 8.435, "c": 14.625}, "sites": [["Zr", "8f", 0.25, 0.25, 0.25], ["Zr", "8g", 0.2494, 0, 0], ["Cu", "8i", 0, 0, 0.3335], ["Ga", "8i", 0, 0, 0.1701], ["Ga", "16m", 0, 0.2449, 0.415]], "relaxed_in": "r²SCAN", "starting_structure": "a calculated one from the Alexandria database"}, "values": {"sites": {"Zr1": {"Vzz_1e21_V_per_m2": -8.99, "asymmetry": 0.32, "isotope": "91Zr", "quadrupole_coupling_size_MHz": 38.3, "highest_NQR_line_MHz": 11.3}, "Zr2": {"Vzz_1e21_V_per_m2": -8.11, "asymmetry": 0.35, "isotope": "91Zr", "quadrupole_coupling_size_MHz": 34.5, "highest_NQR_line_MHz": 10.1}, "Cu": {"Vzz_1e21_V_per_m2": 0.52, "asymmetry": 0.37, "Vzz_axis": "along a", "isotope": "63Cu", "quadrupole_coupling_size_MHz": 2.77, "highest_NQR_line_MHz": 1.42}, "Ga1": {"Vzz_1e21_V_per_m2": -3.74, "asymmetry": 0.79, "isotope": "69Ga", "quadrupole_coupling_size_MHz": 15.5, "highest_NQR_line_MHz": 8.51}, "Ga2": {"Vzz_1e21_V_per_m2": 5.32, "asymmetry": 0.79, "isotope": "69Ga", "quadrupole_coupling_size_MHz": 22.0, "highest_NQR_line_MHz": 12.1}}}, "ground_state": {"method": "r²SCAN", "program": "dft", "energy_above_hull_meV_per_atom": 20, "magnetic_order": "none"}, "notes_on_the_results": {"notes": ["At Cu, a coarser mesh of k-points changes the gradient by 8%.", "By Löwdin's projections, Cu's d orbitals hold 9.68 electrons, and dxy + dx²−y² − (dxz + dyz)/2 − dz² is −0.07, with z along the axis of Vzz. These counts move charge from anions to cations, so they compare only between sites with like neighbours, and to about 0.03 electron. A positive imbalance makes Vzz more positive, but uneven p orbitals, which aren't counted, often outweigh it.", "At Zr1, Zr2, Ga1 and Ga2, a coarser mesh of k-points may change the gradient by up to a quarter, or by 0.04 × 10²¹ V/m² where it is small.", "The remaining notes are on the crystal's structure and ground state.", "The crystal lies 20 meV per atom above another structure of this formula, one from the Materials Project in space group Cm."]}, "run_times": {"this_property": ["r²SCAN single point with electric field gradients, 2 runs (12 atoms): 13 s (504 k-points) and 23 s (1,024 k-points) on 16 vCPUs (Intel Xeon).", "r²SCAN single point (12 atoms, 504 k-points): 11 s on 16 vCPUs (Intel Xeon).", "Together these used 13 vCPU-minutes."]}}